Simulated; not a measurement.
{"formula": "CrRuF6", "space_group": "R-3", "property": "refractive index and optical absorption", "method": {"name": "r²SCAN+U by independent particles, moved to HSE06's gap, without excitons, local fields, phonons or spin–orbit coupling", "program": "dft", "known_error": "We have no test on magnets, and in our tests on 54 other crystals with direct gaps over 1.2 eV, it missed the refractive index measured below the gap by 3% on average."}, "notes": ["The onsets share the error of HSE06's gap. In our tests on 44 magnetic insulators of 3d metals, HSE06 missed the measured gap, mostly an edge of absorption, by 0.7 eV on average, and was usually too wide.", "Coordinates of k are in the reciprocal axes of the conventional cell.", "The remaining notes are on the crystal's structure and ground state.", "r²SCAN+U can choose the wrong magnetic order, or give one to a crystal that really has none."], "caution": "Some of these results are doubtful; see the notes after them.", "structure": {"cell": {"a": 4.944, "c": 13.525}, "sites": [["Cr", "3a", 0, 0, 0], ["Ru", "3b", 0, 0, 0.5], ["F", "18f", -0.0251, 0.3148, 0.4144]], "relaxed_in": "r²SCAN+U (U = 1 eV on Cr)", "starting_structure": "a calculated one from the Open Quantum Materials Database"}, "values": {"refractive_index_at_long_wavelengths": 1.79, "electronic_permittivity": 3.19, "refractive_index_at_589_nm": 1.85, "refractive_index_at_589_nm_by_polarisation": {"across c": 1.84, "along c": 1.88}, "birefringence_at_long_wavelengths": 0.033, "birefringence_at_589_nm": 0.042, "abbe_number": 11, "onset_of_direct_absorption_at_1_per_μm_eV": 2.77, "onset_above_band_gap_eV": 0.06, "onset_of_direct_absorption_at_10_per_μm_eV": 3.93, "direct_absorption_at_589_nm_per_μm": 0, "efficiency_of_an_ideal_solar_cell_0.5_μm_thick_by_direct_absorption_percent": 4.5}, "ground_state": {"method": "r²SCAN+U", "program": "dft", "energy_above_hull_meV_per_atom": 12, "magnetic_order": "ferrimagnetic"}, "notes_on_the_results": {"notes": ["Every transition is moved up by 1.91 eV, which makes the least direct gap 2.77 eV, as in HSE06. The band gap in HSE06 is 2.71 eV, and without phonons nothing is absorbed between the two.", "The transition across r²SCAN+U's least direct gap, at the zone-boundary point k = (0, 0, 1.5), is forbidden or nearly so: its Kane energy 2|p|²/m is under 0.01 eV. No transition at that point up to 3.0 eV higher has a mean Kane energy of 1 eV.", "The polarisations' onsets lie close together: their spread, from where one reaches 1 per μm to where all do, is 0.01 eV.", "Up to 10 eV, the mean ε₂, smoothed by 0.1 eV, has 5 peaks, of which the lowest in energy and the most prominent are 0.62 at 2.9 eV, 3.6 at 4.1 eV, 1.7 at 5.9 eV and 1.5 at 7.2 eV.", "Sunlight (AM1.5G) offers 3.9 mA/cm² above the band gap of 2.71 eV, of which a film 500 nm thick on a mirror, with no reflection at its front, absorbs 2.1 by direct transitions. With only the radiative loss of a perfect absorber with that gap, a film's efficiency would be 4.5%. That is as uncertain as the absorption near the edge.", "The shift exceeds the gap that it corrects, so the strength of the absorption near the edge is uncertain. Where that absorption is strong, the index is uncertain too, even at long wavelengths. In a magnet one shift for all transitions is crude, and those within an ion's own shell, which colour many such crystals, are missing.", "The remaining notes are on the crystal's structure and ground state.", "The crystal has moments on Ru, which has no U, and in our tests on such compounds the gap in r²SCAN+U was typically a third of HSE06's.", "The ground state leaves out spin–orbit coupling, which is strong on Ru, and can change or remove the moments, and with them the order and any gap."]}, "run_times": {"this_property": ["HSE06 single point with band energies (8 atoms, 81 k-points, bands at 5 k-points, spin-polarised): 29 s on 16 vCPUs (AMD EPYC).", "r²SCAN+U single point with independent-particle optics (8 atoms, 432 k-points, 70 bands, k·p interpolation between the k-points, spin-polarised): 70 s on 4 vCPUs (AMD EPYC).", "r²SCAN+U single point with independent-particle optics (8 atoms, 432 k-points, 1 k-point for the optics, 21 empty bands, spin-polarised): 39 s on 4 vCPUs (AMD EPYC).", "Together these used 15 vCPU-minutes."]}}